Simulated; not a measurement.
{"formula": "AgMn(PO4)2", "space_group": "C2/m", "property": "magnetic ground state among collinear orders", "method": {"name": "r²SCAN", "program": "dft", "known_error": "On insulators without a U in our tests, it told rightly whether a magnet has a net moment or is an antiferromagnet in 124 of 135, missed measured ordered moments by 0.4 μB on average, and gave an order to 9 of 22 that really have none. Its competing phases and elements may have used any of our builds. Put on one zero, their energies agreed within 0.13 meV per atom in nine of ten, but about one magnetic run in fifty ended in another state."}, "notes": ["The moments are spins alone, and a site's is that within a sphere whose radius is about 0.4 of its atom's shortest bond.", "A label such as O1 counts that element's sites, in the structure's order."], "caution": "Some of these results are doubtful; see the notes after them.", "structure": {"cell": {"a": 7.862, "b": 5.157, "c": 6.833, "beta": 93.33}, "sites": [["Ag", "2a", 0, 0, 0], ["Mn", "2c", 0, 0, 0.5], ["P", "4i", 0.3447, 0, 0.2829], ["O", "4i", 0.2287, 0, 0.454], ["O", "4i", 0.2584, 0, 0.0795], ["O", "8j", 0.0378, 0.2553, 0.6995]], "relaxed_in": "r²SCAN", "starting_structure": "a calculated one, made by putting other elements into a structure from the Materials Project or the Crystallography Open Database and relaxing it with the learned potential PET-OMat"}, "values": {"magnetic_order": "antiferromagnetic", "kind_of_order_is_decided_in_this_method": true, "net_moment_μB_per_formula_unit": 0.0, "site_moments_μB": {"Ag": [0.48, -0.48], "Mn": [2.45, -2.45], "O1": [0.03, -0.03], "O2": [0.08, -0.08]}, "list_of_orders": [{"order": "the ground state's order (spins opposed in all of the Ag–Mn pairs at 3.41 Å and all of the Ag–Ag pairs at 4.71 Å)", "energy_meV_per_magnetic_atom": -41}, {"order": "spins opposed in all of the Ag–Mn pairs at 3.41 Å and half of the Ag–Ag pairs at 4.71 Å", "energy_meV_per_magnetic_atom": -38}, {"order": "Ag opposed to Mn (spins opposed in all of the Ag–Mn pairs at 3.41 Å and none of the Ag–Ag pairs at 4.71 Å)", "energy_meV_per_magnetic_atom": -29}, {"order": "parallel spins", "energy_meV_per_magnetic_atom": 0}]}, "ground_state": {"method": "r²SCAN", "program": "dft", "energy_above_hull_meV_per_atom": 18}, "notes_on_the_results": {"notes": ["By their coarse meshes of k-points, the list's energies can be several meV off.", "Spins are opposed in all of the Ag–Mn pairs at 3.42 Å and in all of the Ag–Ag pairs at 4.70 Å. The spins form alternating (1 0 −1) layers, 2.7 Å apart.", "This is the lowest state found from 14 collinear starts. The list's distances and energies, per Ag or Mn atom, are from rougher runs with fewer k-points, on the structure relaxed from parallel spins. With the two compared states relaxed and with the full k-points, this state lies 42 meV per Ag or Mn atom below parallel spins. The list leaves out further states, from −23 up.", "Without a U, the gap in r²SCAN of a compound with moments on an open d shell can be several times too narrow."]}}